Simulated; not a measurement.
{"series": "The Ge–Sc system: Hall coefficients", "what_changes": "the structure, and the share of Sc where the formulas differ", "about": "These values are gathered from the members' own records, and the series may have further members that aren't given here. A pair of members is compared in the methods that have both. The methods disagree on it if two put it in opposite orders, each by more than any stated margin, and it's otherwise too close to tell if one is within that margin. Signs are counted likewise. A percentage is null where the mean size is within the margin. Agreement between methods doesn't show that they're right.", "quantities": [{"quantity": "the mean weak-field Hall coefficient at 295 K, for equal mean free paths, in 1e-10 m³/C", "methods_and_checks": ["Plane-wave PAW DFT, on perfect crystals at zero pressure, some of which may really be disordered, or stable only at another pressure or temperature. The main method is r²SCAN. Every method takes the main one's 0 K lattice. The transport is semiclassical, and the scattering isn't calculated: all states are assumed to have equal paths. The mean is a third of the Hall tensor's trace, and is negative for electrons. Our Hall coefficients missed their lab check, which was fixed beforehand for equal paths. In 15 nonmagnetic compounds at room temperature, two of them silicides and none an aluminide, the main method's differed from the measured ones by a median 59%, with one sign wrong, and 5 of 14 elements' signs were wrong too. For equal times the compounds' differed by 57%, with no sign wrong. With the phonons' own scattering they differed by 39%, with no sign wrong, in the 14 that gave a value. Most of the measurements are of films or were read off figures, and three doubtful ones were left out. Other studies of three of our worst misses, which we looked for only afterwards, differ from those used by up to tenfold and lie nearer to ours, so these figures may overstate our errors up to twofold."], "members": [{"member": "ScGe2 (Cmcm)", "note": "In HSE06 the program warned of a possible lower state, with a gap or unpaired spins, though true metals can get that warning too. None was searched for. For a field along at least one axis, the Hall coefficient's sign depends on the scattering. In r²SCAN its ρλ differs 2-fold between directions, so a polycrystal's Hall coefficient can lie far from this mean.", "r²SCAN": 1.99, "PBEsol": 1.89, "LAK": 2.12, "HSE06": 1.99, "r²SCAN with spin–orbit coupling": 1.98}, {"member": "ScGe (Cmcm)", "note": "In HSE06 the program warned of a possible lower state, with a gap or unpaired spins, though true metals can get that warning too. None was searched for. In r²SCAN its ρλ differs 6.8-fold between directions, so a polycrystal's Hall coefficient can lie far from this mean.", "r²SCAN": 2.61, "PBEsol": 2.9, "LAK": 2.79, "HSE06": 2.6, "r²SCAN with spin–orbit coupling": 2.6}, {"member": "Sc5Ge3 (P6_3/mcm)", "note": "In HSE06 the program warned of a possible lower state, with a gap or unpaired spins, though true metals can get that warning too. None was searched for.", "r²SCAN": -6.28, "PBEsol": -7.0, "LAK": -6.44, "HSE06": -5.37, "r²SCAN with spin–orbit coupling": -6.42}], "agreement": {"margin": 0.05, "all methods": {"on_each_member's_sign": {"agree": 3, "disagree": 0}, "on_each_pair's_order": {"agree": 3, "disagree": 0}}, "PBEsol against r²SCAN": {"on_each_member's_sign": {"agree": 3, "disagree": 0}, "on_each_pair's_order": {"agree": 3, "disagree": 0}, "mean_difference": -0.177, "mean_absolute_difference_as_percent_of_the_mean_size": 10.2, "mean_absolute_difference_in_changes_between_members_as_percent_of_their_mean_size": 11.4}, "LAK against r²SCAN": {"on_each_member's_sign": {"agree": 3, "disagree": 0}, "on_each_pair's_order": {"agree": 3, "disagree": 0}, "mean_difference": 0.05, "mean_absolute_difference_as_percent_of_the_mean_size": 4.3, "mean_absolute_difference_in_changes_between_members_as_percent_of_their_mean_size": 3.8}, "HSE06 against r²SCAN": {"on_each_member's_sign": {"agree": 3, "disagree": 0}, "on_each_pair's_order": {"agree": 3, "disagree": 0}, "mean_difference": 0.3, "mean_absolute_difference_as_percent_of_the_mean_size": 8.5, "mean_absolute_difference_in_changes_between_members_as_percent_of_their_mean_size": 10.3}, "r²SCAN with spin–orbit coupling against r²SCAN": {"on_each_member's_sign": {"agree": 3, "disagree": 0}, "on_each_pair's_order": {"agree": 3, "disagree": 0}, "mean_difference": -0.0533, "mean_absolute_difference_as_percent_of_the_mean_size": 1.5, "mean_absolute_difference_in_changes_between_members_as_percent_of_their_mean_size": 1.5}}}, {"quantity": "the mean weak-field Hall coefficient at 295 K, for equal relaxation times, in 1e-10 m³/C", "methods_and_checks": ["Plane-wave PAW DFT, on perfect crystals at zero pressure, some of which may really be disordered, or stable only at another pressure or temperature. The main method is r²SCAN. Every method takes the main one's 0 K lattice. The transport is semiclassical, and the scattering isn't calculated: all states are assumed to have equal times. The mean is a third of the Hall tensor's trace, and is negative for electrons. Our Hall coefficients missed their lab check, which was fixed beforehand for equal paths. In 15 nonmagnetic compounds at room temperature, two of them silicides and none an aluminide, the main method's differed from the measured ones by a median 59%, with one sign wrong, and 5 of 14 elements' signs were wrong too. For equal times the compounds' differed by 57%, with no sign wrong. With the phonons' own scattering they differed by 39%, with no sign wrong, in the 14 that gave a value. Most of the measurements are of films or were read off figures, and three doubtful ones were left out. Other studies of three of our worst misses, which we looked for only afterwards, differ from those used by up to tenfold and lie nearer to ours, so these figures may overstate our errors up to twofold."], "members": [{"member": "ScGe2 (Cmcm)", "note": "In HSE06 the program warned of a possible lower state, with a gap or unpaired spins, though true metals can get that warning too. None was searched for. For a field along at least one axis, the Hall coefficient's sign depends on the scattering. In r²SCAN its ρλ differs 2-fold between directions, so a polycrystal's Hall coefficient can lie far from this mean.", "r²SCAN": 0.398, "PBEsol": 0.251, "LAK": 0.525, "HSE06": 0.507, "r²SCAN with spin–orbit coupling": 0.377}, {"member": "ScGe (Cmcm)", "note": "In HSE06 the program warned of a possible lower state, with a gap or unpaired spins, though true metals can get that warning too. None was searched for. In r²SCAN its ρλ differs 6.8-fold between directions, so a polycrystal's Hall coefficient can lie far from this mean.", "r²SCAN": 4.69, "PBEsol": 4.85, "LAK": 4.76, "HSE06": 4.56, "r²SCAN with spin–orbit coupling": 4.59}, {"member": "Sc5Ge3 (P6_3/mcm)", "note": "In HSE06 the program warned of a possible lower state, with a gap or unpaired spins, though true metals can get that warning too. None was searched for.", "r²SCAN": -3.65, "PBEsol": -8.72, "LAK": -3.27, "HSE06": 0.563, "r²SCAN with spin–orbit coupling": -4.23}], "agreement": {"margin": 0.05, "all methods": {"on_each_member's_sign": {"agree": 2, "disagree": 1}, "on_each_pair's_order": {"agree": 2, "disagree": 1}}, "PBEsol against r²SCAN": {"on_each_member's_sign": {"agree": 3, "disagree": 0}, "on_each_pair's_order": {"agree": 3, "disagree": 0}, "mean_difference": -1.69, "mean_absolute_difference_as_percent_of_the_mean_size": 61.5, "mean_absolute_difference_in_changes_between_members_as_percent_of_their_mean_size": 62.7}, "LAK against r²SCAN": {"on_each_member's_sign": {"agree": 3, "disagree": 0}, "on_each_pair's_order": {"agree": 3, "disagree": 0}, "mean_difference": 0.192, "mean_absolute_difference_as_percent_of_the_mean_size": 6.6, "mean_absolute_difference_in_changes_between_members_as_percent_of_their_mean_size": 3.7}, "HSE06 against r²SCAN": {"on_each_member's_sign": {"agree": 2, "disagree": 1}, "on_each_pair's_order": {"agree": 2, "disagree": 1}, "mean_difference": 1.4, "mean_absolute_difference_as_percent_of_the_mean_size": 50.9, "mean_absolute_difference_in_changes_between_members_as_percent_of_their_mean_size": 52.1}, "r²SCAN with spin–orbit coupling against r²SCAN": {"on_each_member's_sign": {"agree": 3, "disagree": 0}, "on_each_pair's_order": {"agree": 3, "disagree": 0}, "mean_difference": -0.234, "mean_absolute_difference_as_percent_of_the_mean_size": 8.0, "mean_absolute_difference_in_changes_between_members_as_percent_of_their_mean_size": 6.7}}}, {"quantity": "the mean weak-field Hall coefficient at 295 K, for the phonons' own scattering, in 1e-10 m³/C", "methods_and_checks": ["Plane-wave PAW DFT, on perfect crystals at zero pressure, some of which may really be disordered, or stable only at another pressure or temperature. The main method is r²SCAN. The linearised Boltzmann equation was solved at 295 K, at each functional's own 0 K lattice and without spin–orbit coupling, with harmonic phonons and their couplings from density-functional perturbation theory. It leaves out thermal expansion, anharmonicity, defects and all other scattering. The mean is a third of the Hall tensor's trace, and is negative for electrons. Our Hall coefficients missed their lab check, which was fixed beforehand for equal paths. In 15 nonmagnetic compounds at room temperature, two of them silicides and none an aluminide, the main method's differed from the measured ones by a median 59%, with one sign wrong, and 5 of 14 elements' signs were wrong too. For equal times the compounds' differed by 57%, with no sign wrong. With the phonons' own scattering they differed by 39%, with no sign wrong, in the 14 that gave a value. Most of the measurements are of films or were read off figures, and three doubtful ones were left out. Other studies of three of our worst misses, which we looked for only afterwards, differ from those used by up to tenfold and lie nearer to ours, so these figures may overstate our errors up to twofold."], "members": [{"member": "ScGe2 (Cmcm)", "note": "In HSE06 the program warned of a possible lower state, with a gap or unpaired spins, though true metals can get that warning too. None was searched for. In r²SCAN its ρλ differs 2-fold between directions, so a polycrystal's Hall coefficient can lie far from this mean.", "r²SCAN": 0.664}, {"member": "ScGe (Cmcm)", "note": "In HSE06 the program warned of a possible lower state, with a gap or unpaired spins, though true metals can get that warning too. None was searched for. In r²SCAN its ρλ differs 6.8-fold between directions, so a polycrystal's Hall coefficient can lie far from this mean.", "r²SCAN": 4.96, "PBEsol": 5.08, "RPBE": 5.25}]}, {"quantity": "the transverse magnetoresistance at 295 K, in 10 T and for a path of 10 nm, in %", "methods_and_checks": ["Plane-wave PAW DFT, on perfect crystals at zero pressure, some of which may really be disordered, or stable only at another pressure or temperature. The main method is r²SCAN. Every method takes the main one's 0 K lattice. The transport is semiclassical, and the scattering isn't calculated: all states are assumed to have equal paths. It's a mean over three axes at right angles, and has no lab check."], "members": [{"member": "ScGe2 (Cmcm)", "note": "In HSE06 the program warned of a possible lower state, with a gap or unpaired spins, though true metals can get that warning too. None was searched for.", "r²SCAN": 1.7, "PBEsol": 1.7, "LAK": 1.7, "HSE06": 1.7, "r²SCAN with spin–orbit coupling": 1.7}, {"member": "ScGe (Cmcm)", "note": "In HSE06 the program warned of a possible lower state, with a gap or unpaired spins, though true metals can get that warning too. None was searched for.", "r²SCAN": 0.58, "PBEsol": 0.54, "LAK": 0.54, "HSE06": 0.58, "r²SCAN with spin–orbit coupling": 0.67}, {"member": "Sc5Ge3 (P6_3/mcm)", "note": "In HSE06 the program warned of a possible lower state, with a gap or unpaired spins, though true metals can get that warning too. None was searched for.", "r²SCAN": 1.9, "PBEsol": 2.1, "LAK": 2.1, "HSE06": 1.8, "r²SCAN with spin–orbit coupling": 1.9}], "agreement": {"margin": 0.01, "all methods": {"on_each_member's_sign": {"agree": 3, "disagree": 0}, "on_each_pair's_order": {"agree": 3, "disagree": 0}}, "PBEsol against r²SCAN": {"on_each_member's_sign": {"agree": 3, "disagree": 0}, "on_each_pair's_order": {"agree": 3, "disagree": 0}, "mean_difference": 0.0533, "mean_absolute_difference_as_percent_of_the_mean_size": 5.7, "mean_absolute_difference_in_changes_between_members_as_percent_of_their_mean_size": 18.2}, "LAK against r²SCAN": {"on_each_member's_sign": {"agree": 3, "disagree": 0}, "on_each_pair's_order": {"agree": 3, "disagree": 0}, "mean_difference": 0.0533, "mean_absolute_difference_as_percent_of_the_mean_size": 5.7, "mean_absolute_difference_in_changes_between_members_as_percent_of_their_mean_size": 18.2}, "HSE06 against r²SCAN": {"on_each_member's_sign": {"agree": 3, "disagree": 0}, "on_each_pair's_order": {"agree": 3, "disagree": 0}, "mean_difference": -0.0333, "mean_absolute_difference_as_percent_of_the_mean_size": 2.4, "mean_absolute_difference_in_changes_between_members_as_percent_of_their_mean_size": 7.6}, "r²SCAN with spin–orbit coupling against r²SCAN": {"on_each_member's_sign": {"agree": 3, "disagree": 0}, "on_each_pair's_order": {"agree": 3, "disagree": 0}, "mean_difference": 0.03, "mean_absolute_difference_as_percent_of_the_mean_size": 2.2, "mean_absolute_difference_in_changes_between_members_as_percent_of_their_mean_size": 6.8}}}]}